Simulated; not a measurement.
{"formula": "In3AlSb4", "space_group": "P-43m", "property": "point defect", "of": {"defect": "Mn on In's site"}, "method": {"name": "r²SCAN+rVV10 supercell at one k-point, searched from several starting structures in PBEsol, corrected for its size, and set against HSE06's band edges", "program": "VASP 6.6.1, with our DFT code for the band edges and the permittivity, and pydefect 0.10.1 for the correction", "known_error": "Twenty-nine levels of Ti to Cu, nearly all in tetrahedral semiconductors, were 0.2 eV from measured ones on average, but both in gaps of over 3.5 eV were 0.8 too high; formation energies were 0.5 eV off for Schottky and Frenkel pairs, nearly all in halides, and a like calculation of neutral oxygen vacancies was 0.8 eV off."}, "notes": ["Charges from +4 to −4 were calculated, in a supercell of 48 atoms whose images lie 11.1 Å apart. There, at one mean-value k-point, away from Γ, VASP relaxed 43 defect structures with PBEsol, and then, with r²SCAN+rVV10, the best at each charge that the defect held. A relaxation stops, often at its first step in the second functional, once it is predicted to gain under 4 meV more in the first or 8 meV in the second, and that gain is counted. One that runs out of steps may have up to 50 meV left. The size correction (after Kumagai and Oba) uses a static permittivity of 15.2.", "Where Mn has a partly filled d or f shell, its levels are less sure, since r²SCAN misplaces such a shell.", "Only the nearest neighbours are listed, so longer bonds may be left out.", "The remaining notes are on the crystal's structure and ground state.", "Without spin–orbit coupling, a narrow gap in r²SCAN+rVV10 of a compound of Sb, Te, Hg or Tl can be too wide as well as too narrow.", "With spin–orbit coupling a gap in r²SCAN+rVV10 is usually too narrow, so it needn't be nearer the real one than the gap without."], "caution": "Some of these results are doubtful; see the notes after them.", "values": {"host_band_gap_eV": 0.84, "stable_charges": [0, -1], "further_charges_may_be_stable": true, "transition_levels": [{"charges": "0/-1", "above_valence_band_eV": null, "below_conduction_band_eV": null}], "formation_energy_with_fermi_level_at_valence_band_top_eV": {"0": null, "-1": 1.16}, "formation_energy_with_fermi_level_in_mid_gap_eV": 0.74, "growth_for_these_energies": {"favours_the_defect": "most", "chemical_potentials_from_elements_at_0_K_eV": {"Mn": -0.33, "In": -0.25}, "in_equilibrium_with": ["the phases into which the crystal would decompose, in its place", "solid InAlSb₂ from Alexandria", "solid MnSb from the Materials Project"]}, "unpaired_electrons": {"-1": 5}}, "structure": {"cell": {"a": 6.427}, "sites": [["In", "3c", 0, 0.5, 0.5], ["Al", "1a", 0, 0, 0], ["Sb", "4e", 0.2415, 0.2415, 0.2415]], "relaxed_in": "r²SCAN+rVV10", "starting_structure": "an ordered model of a disordered alloy, made by putting other elements into a structure from the Materials Project or the Crystallography Open Database and relaxing it with the learned potential PET-OMat"}, "ground_state": {"method": "r²SCAN+rVV10", "program": "our DFT code", "energy_above_hull_meV_per_atom": 6, "magnetic_order": "none"}, "notes_on_the_results": {"notes": ["Aligned by the mean electrostatic potential, HSE06's valence-band top lies 0.14 eV below r²SCAN+rVV10's, and its conduction-band bottom 0.10 eV above r²SCAN+rVV10's, whose gap is 0.59 eV with the supercell's settings. These values leave out spin–orbit coupling, which narrows the ground state's gap by 0.21 eV. Unless it is said below, a deep level stays put while those edges move, so its depth changes by that edge's shift.", "The level (0/−1) isn't given: a further hole may well be held like the one before it, but this method can't show how deeply. It isn't known whether the defect can turn positive.", "At a charge of −1, with five unpaired electrons and 94% of the atoms' spin on one Mn, it has 4 Sb at 2.71 Å, where In had 4 Sb at 2.82 Å.", "These energies put the crystal 6 meV per atom above its competing phases of other formulas, which is within the functional's error, so it is taken as level with them, which narrows the chemical potentials' range or fixes them.", "These further numbers aren't settled. By r²SCAN+rVV10's own states, at +4, +2, +1, 0, −1, −2, −3 and −4, (0/−1) lies 0.14 eV inside the valence band. A carrier in a wide orbital is counted from its band edge there, and moves with it from r²SCAN to HSE06. The energy of so spread a hole depends on the cell. At its one k-point, the perfect crystal's highest filled level lies 0.55 eV below the valence-band top.", "These numbers aren't settled, and are only for information. With the Fermi level at the valence-band top, the formation energy came out at 1.13 eV or less at a charge of 0. A bound isn't a run's energy, but that of the next charge with a weakly bound carrier added.", "With the Fermi level at the valence-band top, the formation energy is 5.66 eV at a charge of +4, 2.44 eV at +2, 1.63 eV at +1, 3.01 eV at −2 and 5.05 eV at −3. By these runs those charges are never stable, and in a larger cell the defect may not keep them.", "Elemental Mn is taken as antiferromagnetic, body-centred cubic δ-Mn. That came out below α-Mn, the real form at room temperature, in the collinear magnetic orders that we calculated.", "The remaining notes are on the crystal's structure and ground state.", "Another structure of this formula, one built by analogy with a form of In₃GaSb₄, in space group I-42m, lies 5 meV per atom below the crystal."]}, "run_times": {"this_property": ["Our DFT code, r²SCAN single point, 2 runs (8 atoms): 11 s (32 k-points) and 18 s (128 k-points) on 4 vCPUs (Intel Xeon).", "Our DFT code, r²SCAN single point with band energies, 3 runs (8 atoms, 5×5×5 k-mesh): from 14 s (bands at 4 k-points) to 20 s (bands at 36 k-points) on 4 vCPUs (Intel Xeon), summing to 49 s.", "Our DFT code, HSE06 single point with band energies (8 atoms, 54 k-points, bands at 2 k-points): 29 s on 16 vCPUs (AMD EPYC).", "Our DFT code, r²SCAN DFPT Γ-point phonons, permittivity and Born charges with their ground state (8 atoms, 128 k-points, 128-point k-mesh for the density and further k-points of its own for the field's response): 39 s on 16 vCPUs (AMD EPYC).", "pydefect, finite-size charge corrections, 44 runs: 2 to 4 s each on 4 vCPUs (Intel Xeon), summing to 97 s.", "Its runs, timed or not, include those on the perfect crystal, and any on an element, but not those behind its hull of competing phases."]}}